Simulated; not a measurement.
{"formula": "Sb4Te3Se3", "space_group": "Cm", "property": "a calculation that gave no result", "of": {"calculation": "a switching path"}, "method": {"name": "a switching path, for the crystal as relaxed in r²SCAN+rVV10", "program": "The DFT code for the ground state"}, "notes": ["The remaining notes are on the crystal's structure and ground state.", "Without spin–orbit coupling, a narrow gap in r²SCAN+rVV10 of a compound of Sb, Te, Hg or Tl can be too wide as well as too narrow.", "With spin–orbit coupling a gap in r²SCAN+rVV10 is usually too narrow, so it needn't be nearer the real one than the gap without."], "structure": {"cell": {"a": 20.249, "b": 4.159, "c": 7.199, "beta": 96.97}, "sites": [["Sb", "2a", 0, 0, 0], ["Sb", "2a", 0.18, 0, 0.3885], ["Sb", "2a", 0.4971, 0, 0.4998], ["Sb", "2a", 0.6774, 0, 0.8991], ["Te", "2a", 0.4119, 0, 0.807], ["Te", "2a", 0.7654, 0, 0.5897], ["Te", "2a", 0.9111, 0, 0.3008], ["Se", "2a", 0.0897, 0, 0.6987], ["Se", "2a", 0.253, 0, 0.088], ["Se", "2a", 0.5885, 0, 0.1969]], "relaxed_in": "r²SCAN+rVV10", "starting_structure": "a calculated one from the Materials Project"}, "ground_state": {"method": "r²SCAN+rVV10", "program": "dft", "energy_above_hull_meV_per_atom": 3, "magnetic_order": "none"}, "notes_on_the_results": {"notes": ["The polarisation would be the change from a reference, a non-polar structure halfway to the reversed crystal, and each one that DFT was given couldn't be relaxed, or changed too far as it relaxed. The search found only far references, which take a large shear, or a shift of over 1.2 Å for some atom or 0.56 Å as a root mean square. A real crystal may well not switch by so long a route. Of four far references that were found, DFT was given only the nearest two."]}, "run_times": {"this_calculation": ["The learned potential PET-OMat, screening of polarisation-switching paths (10 atoms, 4 paths): 26 s on 4 vCPUs (AMD EPYC).", "r²SCAN+rVV10 relaxation, 5 runs (10 atoms): from 38 s (72 k-points, 19 steps) to 55 s (72 k-points, 24 steps) on 16 vCPUs (AMD EPYC), summing to 3.8 min.", "r²SCAN+rVV10 single point, 2 runs (10 atoms): 21 s (288 k-points) and 23 s (324 k-points) on 16 vCPUs (AMD EPYC).", "Together these used 75 vCPU-minutes."]}}